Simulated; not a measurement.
{"material": "amorphous SiO₂/largely crystalline HfO₂ with an oxide layer of 75% Y and 25% B", "family": "dipole layers between amorphous silica and largely crystalline hafnia", "design": {"dopant": "Y", "codopant": "B", "share": 25}, "added_cations_1e14_per_cm2": {"B": 1.81, "Y": 5.44}, "method": "Learned potentials made this structure. NEP89 quenched the two films, and PET-MAD relaxed them, and then, with every mass set to 25 u, melted the middle of the stack at 5000 K, held it at 3200 K for 4.5 ps, cooled it to 1400 K in 9 ps and then to 100 K, and relaxed it. r²SCAN at 500 eV (PAW, Γ point, dipole correction) then relaxed it for up to 12 steps, towards 0.12 eV/Å. Atoms tagged 0 stayed where the potentials put them, and those tagged 2 moved as one body. The undoped stacks' and crystalline oxides' values were calculated beforehand in the DFT code, with the same PAW files. A threshold shift is the vacuum step of a blank, which is the same stack with a layer of HfO₂, less this stack's.", "check_against_measurements": "This method missed its check: for six elements, differences between mean shifts were 0.32 V off, where 0.25 was allowed and predicting no change gives 0.44. That supports a large change's direction, and not its size. The other quantities are unchecked. No measured shift was compared for B. Measured with Y alone, in other stacks: −0.14 V for 0.1 nm of its oxide, and −0.22 V for 0.7 nm (Zheng et al., IEEE Transactions on Electron Devices, 2022).", "limits": "There is no silicon channel, gate metal or fixed charge, and the layer was put at the interface by hand. The potentials have no explicit long-range electrostatics. PET-MAD's energies favour large dipoles more than r²SCAN's do, so it probably exaggerates differences between layers. The slab's free faces can set its gap. The melt's height is fixed by an assumed volume for each oxide, which the added thickness mostly repeats.", "note": "This is one small glass. Its step scatters from glass to glass by 0.6 to 1.2 V, depending on the layer, so only the mean of many is a prediction. A state's shares are as the DFT code divides it among the atoms, and another division would give other shares.", "zero_of_the_shifts": "The blank only adds HfO₂ to HfO₂, which should shift nothing, yet its vacuum step lies 0.26 ± 0.05 V from that of the stack with no layer, for an unknown cause. So the zero of these shifts is unsure by about that much, and those from the blank were mostly more negative than the measured ones.", "threshold_shift_of_all_cells_V": {"mean": -0.289, "standard_error": 0.069, "cells": 127, "mean_from_the_stack_with_no_layer": -0.021}, "r2SCAN": {"vacuum_step_hafnia_less_silica_eV": -1.908, "slab_gap_eV": 3.77, "highest_filled_state_shares": {"Si": 0.01, "O": 0.94, "Hf": 0.02, "Y": 0.03, "B": 0.0}, "lowest_empty_state_shares": {"Si": 0.0, "O": 0.44, "Hf": 0.55, "Y": 0.0, "B": 0.0}, "threshold_shift_V": -0.174, "largest_force_left_eV_per_angstrom": 0.081, "dopants": {"B": {"effective_coordination_number": 2.97, "oxygen_bond_angstrom": 1.368, "share_of_its_oxygens_on_Si": 0.33, "share_of_its_oxygens_on_Hf": 0.5}, "Y": {"effective_coordination_number": 5.35, "oxygen_bond_angstrom": 2.27, "share_of_its_oxygens_on_Si": 0.54, "share_of_its_oxygens_on_Hf": 0.54}}, "Si_O_Si_bridges": 41, "oxygens_on_one_Si": 14, "O_O_bonds": 0}, "structure_from_the_learned_potentials": {"cell_angstrom": [10.5, 10.5, 29.0], "elements": "Si Si Si O O Si O Si O O O O O Si O Si O Si O O O Si O O Si O O O O O Si Si Si O Si Si O Si O O O O Si O Si O O O O O Si Si O O O Si Si O O O Si O O Si O O O O O O O O Hf O O O Hf O O O O O O O O O O O Hf Hf O O O O Hf O Hf Hf Hf Hf Hf O O O O Hf O Hf O Hf Hf O O O O Hf O O Hf O Hf Hf Hf O O Hf Hf O Hf Hf O O O O Hf O O O O O O O O O Y Y B O O O Y O O O B O Y Y O Y O O O O", "tags": "10000010011110101010001000001111110011000001101000111111111011110110100012221221221222211111122111212121121212221121112221122111221221211122122111111111111111111111", "positions_angstrom": [[5.466, 7.345, 13.373], [4.351, 6.326, 8.86], [2.448, 8.462, 8.011], [2.838, 4.144, 6.171], [7.627, 9.33, 5.313], [5.653, 1.527, 7.76], [5.202, 0.685, 9.047], [7.677, 0.293, 6.007], [6.146, 0.677, 6.441], [0.441, 4.243, 12.672], [9.135, 7.473, 12.529], [3.828, 6.338, 10.375], [5.172, 8.978, 13.292], [7.079, 5.138, 6.113], [6.469, 6.921, 12.182], [1.261, 4.443, 6.421], [2.037, 4.078, 10.273], [0.442, 7.311, 6.362], [3.986, 9.83, 11.022], [1.574, 8.473, 6.627], [0.241, 3.421, 5.619], [9.214, 2.897, 5.936], [8.49, 5.121, 12.306], [8.537, 1.519, 5.277], [8.112, 7.9, 5.943], [5.745, 7.101, 8.701], [7.882, 7.853, 7.564], [10.353, 6.924, 7.812], [9.948, 3.745, 10.231], [0.31, 10.08, 11.349], [0.05, 7.591, 9.293], [9.431, 10.13, 10.58], [8.0, 6.535, 11.723], [0.455, 6.18, 10.124], [7.291, 6.694, 8.553], [4.309, 4.074, 6.849], [2.578, 9.32, 13.281], [8.358, 0.923, 12.962], [3.362, 9.729, 8.359], [4.557, 2.524, 7.162], [8.149, 4.062, 5.552], [8.451, 0.153, 7.425], [8.473, 1.536, 8.294], [9.417, 8.67, 9.764], [3.815, 0.139, 9.64], [7.405, 5.312, 7.705], [1.432, 8.418, 9.273], [3.285, 7.091, 7.925], [7.002, 2.208, 8.363], [9.685, 7.836, 5.509], [3.924, 9.872, 12.668], [10.21, 3.12, 11.742], [7.957, 6.542, 10.045], [4.73, 3.203, 14.388], [9.79, 2.398, 15.775], [9.481, 0.846, 15.575], [2.341, 2.593, 10.946], [9.15, 0.956, 9.654], [8.991, 2.302, 12.381], [4.376, 4.826, 8.284], [3.585, 2.299, 13.598], [5.565, 9.496, 18.05], [3.316, 3.146, 12.169], [0.626, 4.629, 9.575], [0.984, 4.418, 8.04], [2.947, 1.498, 9.947], [2.271, 2.207, 14.462], [9.368, 2.627, 7.534], [9.521, 0.246, 14.045], [7.318, 6.586, 5.379], [1.026, 5.926, 5.783], [5.529, 4.662, 5.924], [1.118, 9.651, 19.571], [3.727, 6.299, 21.901], [6.214, 1.052, 23.66], [3.727, 9.798, 21.903], [6.309, 2.682, 19.533], [6.256, 6.299, 21.703], [1.009, 6.295, 21.724], [5.113, 3.057, 17.925], [6.213, 4.55, 23.657], [3.414, 1.045, 23.721], [7.712, 2.678, 18.057], [8.654, 8.046, 23.723], [0.968, 4.545, 23.68], [6.214, 8.055, 23.653], [8.983, 2.792, 21.909], [8.739, 5.53, 15.16], [6.714, 9.602, 19.679], [3.859, 8.188, 18.227], [3.972, 8.404, 16.242], [0.942, 5.359, 15.164], [5.974, 4.552, 15.746], [6.256, 9.806, 21.699], [2.266, 6.296, 23.304], [0.076, 0.069, 16.524], [1.412, 6.375, 19.515], [10.007, 5.769, 13.618], [10.101, 1.044, 22.203], [8.89, 1.046, 18.459], [7.507, 9.797, 23.288], [2.464, 8.1, 19.785], [1.01, 9.797, 21.723], [4.934, 1.18, 19.789], [5.378, 4.52, 20.014], [2.265, 2.794, 23.303], [4.076, 6.497, 13.463], [10.098, 4.543, 22.206], [5.126, 8.054, 20.058], [7.506, 6.296, 23.29], [2.265, 9.796, 23.304], [8.983, 9.794, 21.907], [7.646, 5.854, 18.21], [10.445, 0.849, 19.742], [6.258, 2.795, 21.701], [3.718, 4.659, 18.108], [2.739, 10.203, 18.383], [7.539, 1.03, 19.955], [7.506, 2.793, 23.29], [3.414, 8.046, 23.72], [4.845, 4.548, 22.184], [7.27, 6.139, 16.168], [6.27, 6.334, 19.594], [1.011, 2.79, 21.721], [3.729, 2.797, 21.905], [9.038, 7.56, 18.448], [3.933, 1.28, 17.885], [2.624, 2.783, 17.578], [4.844, 8.05, 22.182], [4.846, 1.048, 22.183], [0.755, 8.53, 15.438], [0.97, 8.047, 23.681], [8.652, 4.543, 23.721], [7.898, 7.973, 16.728], [10.099, 8.046, 22.206], [4.996, 6.37, 18.047], [8.453, 9.659, 18.605], [2.51, 6.502, 17.697], [0.97, 1.048, 23.681], [8.656, 1.042, 23.722], [10.36, 8.098, 20.127], [8.984, 6.296, 21.911], [3.413, 4.548, 23.719], [7.659, 7.795, 19.939], [2.633, 5.681, 11.939], [6.014, 9.352, 15.89], [4.707, 4.249, 15.314], [0.387, 8.666, 17.805], [2.553, 4.766, 19.658], [6.216, 7.291, 14.821], [1.27, 3.408, 15.869], [3.586, 4.756, 15.895], [5.071, 0.917, 16.281], [8.073, 0.574, 16.38], [0.433, 9.208, 16.54], [8.246, 10.317, 11.764], [6.688, 2.336, 15.846], [0.465, 9.002, 13.132], [4.234, 0.909, 13.123], [2.476, 6.958, 15.252], [0.95, 2.069, 11.52], [10.251, 5.948, 18.633], [7.147, 1.244, 13.943], [1.224, 6.903, 13.121]]}, "structure_after_r2SCAN": {"cell_angstrom": [10.5, 10.5, 29.0], "elements": "Si Si Si O O Si O Si O O O O O Si O Si O Si O O O Si O O Si O O O O O Si Si Si O Si Si O Si O O O O Si O Si O O O O O Si Si O O O Si Si O O O Si O O Si O O O O O O O O Hf O O O Hf O O O O O O O O O O O Hf Hf O O O O Hf O Hf Hf Hf Hf Hf O O O O Hf O Hf O Hf Hf O O O O Hf O O Hf O Hf Hf Hf O O Hf Hf O Hf Hf O O O O Hf O O O O O O O O O Y Y B O O O Y O O O B O Y Y O Y O O O O", "tags": "10000010011110101010001000001111110011000001101000111111111011110110100012221221221222211111122111212121121212221121112221122111221221211122122111111111111111111111", "positions_angstrom": [[5.497, 7.256, 13.273], [4.351, 6.326, 8.86], [2.448, 8.462, 8.011], [2.838, 4.144, 6.171], [7.627, 9.33, 5.313], [5.653, 1.527, 7.76], [5.226, 0.675, 9.048], [7.677, 0.293, 6.007], [6.146, 0.677, 6.441], [0.412, 4.102, 12.693], [9.147, 7.402, 12.48], [3.836, 6.332, 10.372], [5.217, 8.89, 13.194], [7.079, 5.138, 6.113], [6.485, 6.817, 12.084], [1.261, 4.443, 6.421], [2.011, 4.031, 10.257], [0.442, 7.311, 6.362], [4.018, 9.748, 10.958], [1.574, 8.473, 6.627], [0.241, 3.421, 5.619], [9.214, 2.897, 5.936], [8.516, 5.04, 12.237], [8.537, 1.519, 5.277], [8.112, 7.9, 5.943], [5.745, 7.101, 8.701], [7.882, 7.853, 7.564], [10.353, 6.924, 7.812], [9.927, 3.713, 10.206], [0.289, 10.054, 11.296], [0.058, 7.566, 9.29], [9.416, 10.096, 10.521], [8.028, 6.459, 11.668], [0.442, 6.151, 10.118], [7.291, 6.694, 8.553], [4.309, 4.074, 6.849], [2.617, 9.18, 13.19], [8.327, 0.818, 12.867], [3.362, 9.729, 8.359], [4.557, 2.524, 7.162], [8.149, 4.062, 5.552], [8.451, 0.153, 7.425], [8.473, 1.536, 8.294], [9.414, 8.646, 9.712], [3.842, 0.116, 9.621], [7.405, 5.312, 7.705], [1.44, 8.39, 9.279], [3.285, 7.091, 7.925], [7.002, 2.208, 8.363], [9.685, 7.836, 5.509], [3.953, 9.769, 12.591], [10.166, 3.045, 11.698], [8.006, 6.509, 10.005], [4.763, 3.093, 14.257], [9.796, 2.296, 15.638], [9.484, 0.748, 15.433], [2.304, 2.533, 10.898], [9.16, 0.954, 9.641], [8.942, 2.212, 12.308], [4.376, 4.826, 8.284], [3.598, 2.188, 13.514], [5.649, 9.364, 17.849], [3.293, 3.057, 12.115], [0.605, 4.606, 9.566], [0.984, 4.418, 8.04], [2.94, 1.447, 9.92], [2.301, 2.082, 14.401], [9.368, 2.627, 7.534], [9.52, 0.148, 13.914], [7.318, 6.586, 5.379], [1.026, 5.926, 5.783], [5.529, 4.662, 5.924], [1.166, 9.536, 19.365], [3.754, 6.16, 21.676], [6.241, 0.914, 23.436], [3.754, 9.66, 21.678], [6.323, 2.556, 19.314], [6.283, 6.161, 21.479], [1.036, 6.156, 21.5], [5.158, 2.941, 17.683], [6.24, 4.412, 23.433], [3.441, 0.907, 23.496], [7.756, 2.578, 17.884], [8.68, 7.908, 23.499], [0.995, 4.407, 23.456], [6.241, 7.917, 23.429], [9.01, 2.654, 21.684], [8.76, 5.402, 15.079], [6.787, 9.464, 19.469], [3.918, 8.1, 18.03], [4.013, 8.338, 16.059], [0.958, 5.314, 15.085], [6.0, 4.469, 15.574], [6.282, 9.668, 21.475], [2.292, 6.158, 23.079], [0.078, -0.023, 16.392], [1.475, 6.276, 19.306], [10.029, 5.69, 13.553], [10.128, 0.905, 21.979], [8.938, 0.935, 18.289], [7.533, 9.659, 23.064], [2.519, 8.012, 19.6], [1.037, 9.659, 21.498], [4.931, 1.08, 19.562], [5.386, 4.4, 19.78], [2.292, 2.656, 23.079], [4.117, 6.407, 13.392], [10.125, 4.405, 21.982], [5.168, 7.92, 19.844], [7.533, 6.158, 23.066], [2.292, 9.658, 23.08], [9.01, 9.656, 21.682], [7.717, 5.707, 18.051], [10.487, 0.74, 19.574], [6.285, 2.657, 21.476], [3.773, 4.559, 17.909], [2.772, 10.098, 18.171], [7.547, 0.902, 19.741], [7.533, 2.655, 23.065], [3.44, 7.908, 23.495], [4.872, 4.41, 21.96], [7.284, 6.04, 16.043], [6.311, 6.209, 19.378], [1.038, 2.652, 21.497], [3.756, 2.659, 21.68], [9.099, 7.423, 18.262], [3.923, 1.197, 17.675], [2.635, 2.718, 17.411], [4.871, 7.912, 21.958], [4.873, 0.91, 21.959], [0.769, 8.462, 15.27], [0.996, 7.909, 23.456], [8.679, 4.405, 23.497], [7.976, 7.859, 16.569], [10.126, 7.908, 21.981], [5.088, 6.271, 17.794], [8.545, 9.538, 18.446], [2.586, 6.421, 17.52], [0.997, 0.909, 23.456], [8.683, 0.904, 23.498], [10.415, 7.963, 19.917], [9.01, 6.157, 21.687], [3.439, 4.409, 23.494], [7.706, 7.659, 19.744], [2.679, 5.584, 11.899], [6.079, 9.293, 15.685], [4.735, 4.164, 15.146], [0.447, 8.55, 17.625], [2.611, 4.669, 19.456], [6.273, 7.215, 14.699], [1.25, 3.344, 15.728], [3.61, 4.668, 15.715], [5.081, 0.805, 16.109], [8.088, 0.465, 16.246], [0.451, 9.122, 16.378], [8.201, 10.228, 11.666], [6.686, 2.254, 15.724], [0.495, 8.9, 13.014], [4.246, 0.804, 13.04], [2.507, 6.903, 15.115], [0.911, 2.005, 11.449], [10.325, 5.813, 18.424], [7.114, 1.085, 13.86], [1.251, 6.798, 13.016]]}, "run_times": ["melt and quench of 2 cells with the learned potential PET-MAD, 64 runs (164 atoms): 1,966 to 5,581 s each on 4 vCPUs (AMD EPYC, Intel Xeon).", "r²SCAN relaxation, 127 runs (164 atoms): 121 to 955 s each on 16 vCPUs (AMD EPYC, Intel Xeon).", "HSE06 single point, 4 runs (164 atoms): 541 to 671 s each on 16 vCPUs (AMD EPYC)."]}